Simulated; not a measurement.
{"formula": "BaY2Ga6", "space_group": "P6/mmm", "property": "relaxed structure and formation energy", "method": {"name": "r²SCAN", "program": "dft", "known_error": "On alloys and other crystals with few anions or none in our tests, it missed measured formation enthalpies by 0.05 eV per atom and volumes by 1.5% on average. Its competing phases and elements may have used any of our builds. Put on one zero, their energies agreed within 0.13 meV per atom in nine of ten, but about one magnetic run in fifty ended in another state."}, "notes": ["A learned potential took the relaxation's first steps, and DFT finished it. No distortion of lower symmetry was looked for, except any that an order of spins or orbitals brings, so the crystal may be unstable against one.", "The hull is built from a list of measured and predicted phases of these elements, in the same method. Most of those were relaxed by a learned potential and then loosely by DFT, which in a few left the potential's cell as it was.", "In our tests the cohesive energies of 22 transition metals missed by 0.4 eV per atom on average, and a compound carries its elements' errors in proportion.", "The states at the Fermi level are averaged over about 0.1 eV.", "Our list of phases has no other structure of this formula, so none was compared."], "values": {"formation_energy_eV_per_atom": -0.627, "energy_above_hull_meV_per_atom": 81, "cohesive_energy_eV_per_atom": 3.66, "band_gap_eV": 0.0, "states_at_fermi_level_per_eV_per_atom": 0.47, "unenhanced_sommerfeld_coefficient_mJ_per_K2_per_mol_of_atoms": 1.11, "density_g_per_cm3": 5.81, "volume_Å3_per_atom": 23.3, "magnetic_order": "none", "dimensions_of_bonding": 3, "is_polar": false, "nearest_neighbours_Å": {"Ga–Ga": 2.39, "Y–Ga": 3.3, "Ba–Ga": 3.34}, "neighbours": {"Ba": "12 Ga at 3.34 Å", "Y": "12 Ga at 3.30 Å", "Ga": "3 Ga (1 at 2.39 and 2 at 2.51 Å), 4 Y at 3.30 Å and 2 Ba at 3.34 Å"}, "lowest_mixture_of_other_formulas": [{"formula": "YGa2", "space_group": "P6/mmm", "share_of_atoms": 0.667, "formation_energy_eV_per_atom": -0.773, "structure_is_from": "the Materials Project"}, {"formula": "BaGa2", "space_group": "P6/mmm", "share_of_atoms": 0.333, "formation_energy_eV_per_atom": -0.577, "structure_is_from": "the Materials Project"}], "energy_above_that_mixture_meV_per_atom": 81}, "structure": {"cell": {"a": 7.4, "c": 4.423}, "sites": [["Ba", "1a", 0, 0, 0], ["Y", "2c", "1/3", "2/3", 0], ["Ga", "6k", 0.3388, 0, 0.5]], "relaxed_in": "r²SCAN", "before_relaxation": {"source": "a calculated one from the Alexandria database", "space_group": "P6/mmm", "cell": {"a": 7.471, "c": 4.414}, "sites": [["Ba", "1a", 0, 0, 0], ["Y", "2c", "1/3", "2/3", 0], ["Ga", "6k", 0.339, 0, 0.5]]}}, "notes_on_the_results": {"notes": ["The formation energy is relative to bcc Ba, hcp Y (ferromagnetic in r²SCAN, unlike the real metal; the moments lower that metal by about 40 meV per Y atom) and α-Ga.", "No lower state came from starting with parallel or opposed spins. The first, coarse run had moments, which died in the relaxation."]}, "run_times": {"relaxation_and_ground_state": ["The learned potential PET-MAD, first guess at the structure, which DFT may not use (9 atoms): 14 s on 4 vCPUs (AMD EPYC).", "r²SCAN single point, 9 runs: from 7 s (9 atoms, 288 k-points, light settings) to 27 s (9 atoms, 200 k-points, spin-polarised, light settings) on 4 vCPUs, summing to 2.5 min.", "r²SCAN single point (18 atoms, 144 k-points, spin-polarised, light settings): 13 s on 16 vCPUs (AMD EPYC).", "r²SCAN relaxation, 2 runs (9 atoms, 225 k-points, spin-polarised, 5 steps): 8 s each on 16 vCPUs (AMD EPYC).", "r²SCAN single point with band energies (9 atoms, 243 k-points, bands at 116 k-points): 8 s on 16 vCPUs (AMD EPYC).", "Together these used 21 vCPU-minutes."]}}